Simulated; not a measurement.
{"title": "the first reaction of F₂ near the Ge–Si back bond of (*Si)₂(*SiF)GeF, on Si(100)-(2×1), with one F on each dimer atom", "sort": "an etchant's first reaction at a bond", "process": "chemical etching, by neutral molecules or atoms in a vacuum, with no ions, light or solvent", "equation": "the surface + F₂(g) → F (on a further Si46) + F (on its neighbour Si41 and the site's own Ge49), with the surface's Si41–Ge49 (the named bond) parted", "notation": "A star marks an atom that is bound to the rest of the solid, a dot a dangling bond, and (g) one molecule or atom in the gas.", "surface": "Si(100)-(2×1), with one F on each dimer atom. Ge took the place of the reacting Si atom.", "molecules": ["F₂, fluorine"], "method": {"slab": "The slab was cut from the bulk crystal, with 7 atomic layers and an H-capped back. The lowest 2 layers and their H are held. For this record DFT relaxed all but the 32 held atoms of the slab's 80 (GeSi₅₅H₁₆F₈), in a periodic cell of 10.87 by 10.87 Å at 90° (1.18 nm²) that is 25 Å high.", "dft": "Plane-wave PAW DFT, with a cutoff of 570 eV (around which the plane waves fade out), a 2×2 mesh of k-points shifted from Γ by 0.5 and 0.5 of a step, Gaussian smearing of 0.01 eV and a dipole correction. Each gas is one molecule in a box, at the same cutoff. Structures were converged on r²SCAN+rVV10's own forces, to 0.03 eV/Å unless a doubt says otherwise, by our optimiser, in which a learned potential only chooses the next point. Each energy is then a single point with a search for lower electronic states, magnetic ones included. The values in HSE06-D3(BJ), rev-vdW-DF2 and RPBE are such single points on r²SCAN+rVV10's structures, and not those methods' own minima or saddles. RPBE has no dispersion term, so can put a state that dispersion binds, as it does a large adsorbed molecule, far too high.", "search": "Paths were searched with the potential PET-MAD (PET-MAD-S 1.6, learned from r²SCAN without spin), with D3(BJ) added. From 5 choices of reacting atoms it relaxed 138 poses with the bonds half made, tried to climb from 20 of them to saddles, and drove the bonds from 10 other starts, and found 12 paths, repeats included. The choices were of these sorts: end on; side on. 2 of the lowest paths were then tried in DFT. The record gives one that runs downhill from the gas if there is one, and otherwise the lowest, preferring those without side reactions. Each saddle has a negative curvature in DFT, and was followed down on both sides. A lower path, or another reaction altogether, may exist. Any barrier between the gas and the path's start wasn't searched for in DFT. Beside those counts, a second search from 40 new starts, with another learned potential, offered DFT no further path. Paths that begin after some other reaction were refused.", "zero_point_terms": "They are harmonic, from the vibrations of 8 atoms at and around the reacting bonds, with all the others held.", "warnings": "The optimiser's points go through the program's interface for dynamics, which can warn of a trajectory's energy whenever the search jumps to an unrelated structure. A real change of electronic state at a given structure shows against its single point, and is then listed as a doubt."}, "known_errors": ["Where 17 saddles from the same search were set against experiments, mostly for small molecules on silicon and metals, r²SCAN+rVV10's energy from the gas was off by 0.38 eV on average (70% of their mean size), and too low in 16. Against seven measured activation energies of eliminations from silanes, halodisilanes and germanes in the gas, r²SCAN+rVV10 with zero-point terms was off by 0.18 eV on average (8%), and missed our mark on the changes between like reactions (0.28 eV off, or about 100% of their mean size). On those molecules ωB97M-V (7%) and CCSD(T) (5%) met our marks. The highest step of one atom's removal didn't predict the measured activation energies of eight whole etches of Si and SiO₂, and missed our mark. Three of those, all by halogens or their atoms, had a stage for which no path to a stable product was found, and the other five were off by 0.8 eV on average (about 80%).", "In a random 44 steps with a whole barrier, a harder search from another seed moved that by a mean 0.04 eV (3%), and lowered no highest saddle by over 0.05 eV, but in two it found only a barrier 0.3 or 0.5 eV (5 or 48%) higher. Of eight with a partial or stray path, it lowered one by 1.05 eV (75% of those barriers' mean). Of 11 with no barrier, it gave a saddle in one. ", "Energies are electronic ones, extrapolated to no smearing, with no zero-point, thermal or entropy terms and no spin–orbit coupling. They hold for this slab and coverage, and the slab's size wasn't varied for this case.", "Only this bond was searched, so the etchant may react more easily at another. "], "doubts": ["Some of these results are doubtful; see the notes after them."], "reacting_bonds": {"mechanism_searched": "A search for the cleavage of just this bond found no path from the whole etchant and surface. So this one asked only for one F–F bond's parting beside it, and the equation tells what followed.", "how_the_search_began": "end on", "bonds_to_break": ["F81–F82"], "pairs_that_the_search_drew_together": ["Si41–F81"]}, "outcome": "One saddle was found on the path.", "values": [{"quantity": "barrier"}, {"quantity": "saddle's energy from the gas"}, {"quantity": "reverse barrier"}, {"quantity": "largest rise"}, {"quantity": "adsorption energy", "definition": "The energy of the path's start less that of the reactants apart. It's negative where the gas binds, before it reacts. Only places near the reacting sites were searched.", "eV": {"r²SCAN+rVV10": -0.22, "HSE06-D3(BJ)": 0.02, "rev-vdW-DF2": -0.13, "RPBE": 0.25}, "agreement": "The slab's 3 methods with dispersion lie on both sides of zero, and span 0.24 eV, or 109% of r²SCAN+rVV10's value. RPBE, without dispersion, has the opposite sign to r²SCAN+rVV10.", "zero_point_term_to_add_eV": {"r²SCAN+rVV10": 0.02}}, {"quantity": "reaction energy", "definition": "The energy of the path's end less that of the reactants apart. It's negative where the step releases energy. The product is the minimum in which this path ends, and may not be the lowest.", "eV": {"r²SCAN+rVV10": -5.61, "HSE06-D3(BJ)": -5.29, "rev-vdW-DF2": -5.36, "RPBE": -4.64}, "agreement": "The slab's 3 methods with dispersion agree on the sign, and span 0.32 eV, or 6% of r²SCAN+rVV10's value. RPBE, without dispersion, has the same sign as r²SCAN+rVV10.", "zero_point_term_to_add_eV": {"r²SCAN+rVV10": 0.05}}], "notes": ["In the potential, 8 of the 12 paths that were found reached the product with no saddle."], "states": {"about": "All of these are r²SCAN+rVV10's, unless a key names another method. An atom's number is its place in the cell, and a bonded neighbour is any atom within about 1.3 times the sum of the covalent radii, which at a saddle can be a mere contact. Energies count from the surface before the step, with any arriving gas far away. An imaginary wavenumber is from DFT's curvature along a direction that the optimiser's model gave, so its size is a lower limit. Bader's charges are left out where their basins were doubtful, and on a slab with covalent bonds between like atoms, where their signs can mislead. Löwdin's are on another scale, and are too positive by the electrons that their orbitals miss, as their mean shows. A slab's gap and edges are those of the whole thin slab at its k-points, surface states and underside included, so they aren't the material's own. Those points omit Γ, so they can overstate even the slab's gap, and serve only to compare states. Where a molecule has no bound empty level, its LUMO is a state of its box. The dipole is the whole cell's, and is positive where its positive end is on top.", "in_order": [{"state": "the surface before the step", "is": "a minimum", "bonded_neighbours_Å": {"Si41": "Si50 2.35, Si37 2.36, Si34 2.36, Ge49 2.39"}, "loewdin_charges_e": {"Si41": -0.02, "mean of all atoms": 0.04}, "gap_eV": {"r²SCAN+rVV10": 1.43, "HSE06-D3(BJ)": 1.88}, "band_edges_from_the_vacuum_eV": {"r²SCAN+rVV10": {"highest_filled": -6.86, "lowest_empty": -5.43}, "HSE06-D3(BJ)": {"highest_filled": -7.23, "lowest_empty": -5.35}}, "dipole_e_Å": -1.1}, {"state": "the arriving gas", "is": "a molecule of F₂", "lengths_Å": {"F81–F82": 1.4}, "bonded_neighbours_Å": {"F81": "F82 1.40", "F82": "F81 1.40"}, "loewdin_charges_e": {"F81": 0.02, "F82": 0.02, "mean of all atoms": 0.02}, "homo_lumo_gap_eV": {"r²SCAN+rVV10": 4.73, "HSE06-D3(BJ)": 7.19}}, {"state": "the path's start", "is": "a minimum", "energy_eV": -0.22, "lengths_Å": {"F81–F82": 1.42, "Si41–F81": 3.37}, "bonded_neighbours_Å": {"Si41": "Si50 2.35, Si37 2.36, Si34 2.37, Ge49 2.40", "F81": "F82 1.42", "F82": "F81 1.42"}, "loewdin_charges_e": {"Si41": -0.01, "F81": 0.01, "F82": -0.01, "mean of all atoms": 0.04}, "gap_eV": {"r²SCAN+rVV10": 1.08, "HSE06-D3(BJ)": 1.89}, "dipole_e_Å": -1.1}, {"state": "the saddle", "is": "a saddle", "energy_eV": -0.14, "lengths_Å": {"F81–F82": 1.43, "Si41–F81": 2.87}, "imaginary_wavenumber_per_cm": 150, "bonded_neighbours_Å": {"Si41": "Si50 2.35, Si37 2.37, Si34 2.37, Ge49 2.42", "F81": "F82 1.43", "F82": "F81 1.43"}, "loewdin_charges_e": {"Si41": 0.01, "F81": -0.02, "F82": 0.0, "mean of all atoms": 0.04}, "gap_eV": {"r²SCAN+rVV10": 0.54, "HSE06-D3(BJ)": 1.58}, "dipole_e_Å": -1.12}, {"state": "the path's end", "is": "a minimum", "energy_eV": -5.61, "lengths_Å": {"F81–F82": 2.62, "Si41–F81": 1.73}, "bonded_neighbours_Å": {"Si41": "F81 1.73, Si37 2.34, Si50 2.34, Si34 2.34", "F81": "Si41 1.73, Ge49 1.96", "F82": "Si46 1.68"}, "loewdin_charges_e": {"Si41": 0.5, "F81": -0.39, "F82": -0.51, "mean of all atoms": 0.05}, "gap_eV": {"r²SCAN+rVV10": 1.35, "HSE06-D3(BJ)": 1.77}, "dipole_e_Å": -1.09, "other_bonds_since_the_reactants": "Si46–F82 and Ge49–F81 formed, and Si41–Ge49 parted"}]}, "structures": {"about": "Positions in Å of the reacting groups and the atoms that hold them, with the vacuum along +z. The minima and saddles are r²SCAN+rVV10's. The slab is periodic in its plane, so two bonded atoms may be printed a cell apart.", "the path's start": "Si34 2.72 8.16 12.49; Si37 5.43 5.45 12.27; Si41 4.15 6.77 13.76; Si46 1.31 9.58 13.77; Ge49 3.24 4.87 14.91; Si50 5.96 7.66 14.96; F81 2.71 7.41 16.73; F82 2.74 8.82 16.71", "the saddle": "Si34 2.72 8.16 12.49; Si37 5.43 5.44 12.27; Si41 4.15 6.76 13.77; Si46 1.31 9.59 13.78; Ge49 3.24 4.85 14.93; Si50 5.97 7.66 14.95; F81 2.77 7.55 16.15; F82 2.72 8.89 16.66"}, "notes_on_the_results": {"doubts": ["By the path's end, Si41–Ge49 parted too. The search didn't ask for that, and the energies include it."]}, "run_times": ["r²SCAN+rVV10 relaxation, with the learned potential PET-MAD choosing the steps, 7 runs (80 to 82 atoms): 29 to 143 s each on 16 vCPUs (AMD EPYC, AMD EPYC 9755).", "r²SCAN+rVV10 single point, with a search for lower electronic states, 10 runs (80 to 82 atoms): 47 to 247 s each on 16 vCPUs (AMD EPYC, Intel Xeon).", "search for the step's paths with the learned potential PET-MAD and D3(BJ), 2 runs (82 atoms): 865 to 2,377 s each on 16 vCPUs (AMD EPYC).", "starts for a second search with the learned potential PET-MAD and D3(BJ), 2 runs (82 atoms): 135 to 197 s each on 8 vCPUs (Intel Xeon).", "searches for saddles and their ends with a learned potential, and not DFT, 2 runs (82 atoms): 34 to 158 s each on one shared H100.", "search for the lowest product with the learned potential PET-MAD and D3(BJ) (82 atoms): 98 s on 16 vCPUs (Intel Xeon).", "r²SCAN+rVV10 relaxation of a molecule in the DFT code, with the learned potential PET-MAD choosing the steps (2 atoms): 16 s on 8 vCPUs (AMD EPYC).", "r²SCAN+rVV10 single point of a molecule in the DFT code, with a search for lower electronic states (2 atoms): 18 s on 8 vCPUs (AMD EPYC).", "rev-vdW-DF2 single point of a molecule in the DFT code, with a search for lower electronic states (2 atoms): 8 s on 8 vCPUs (AMD EPYC).", "RPBE single point of a molecule in the DFT code, with a search for lower electronic states (2 atoms): 5 s on 8 vCPUs (AMD EPYC).", "HSE06-D3(BJ) single point of a molecule in the DFT code, with a search for lower electronic states (2 atoms): 14 s on 8 vCPUs (AMD EPYC).", "ωB97M-V single point of a molecule in the DFT code, with a search for lower electronic states (2 atoms): 33 s on 8 vCPUs (AMD EPYC).", "rev-vdW-DF2 single point, with a search for lower electronic states, 3 runs (80 to 82 atoms): 36 to 96 s each on 16 vCPUs (AMD EPYC, Intel Xeon).", "RPBE single point, with a search for lower electronic states, 3 runs (80 to 82 atoms): 25 to 35 s each on 16 vCPUs (AMD EPYC).", "HSE06-D3(BJ) single point, with a search for lower electronic states, 2 runs (80 to 82 atoms): 13 to 14 s each on one H200.", "ωB97M-V single point, with a search for lower electronic states, 2 runs (80 to 82 atoms): 32 to 34 s each on one H200.", "r²SCAN+rVV10 force constants by finite differences in the DFT code, 6 runs (80 to 82 atoms): 414 to 919 s each on 16 vCPUs (AMD EPYC 9755, Intel Xeon 6975P-C).", "r²SCAN+rVV10 force constants by finite differences in the DFT code (2 atoms): 20 s on 8 vCPUs (AMD EPYC).", "r²SCAN+rVV10 search for saddles and their ends in the DFT code, with the learned potential PET-MAD choosing the steps (82 atoms): 1,237 s on 16 vCPUs (Intel Xeon 6975P-C).", "HSE06-D3(BJ) single point, with a search for lower electronic states (80 atoms): 17 s on one H100.", "rev-vdW-DF2 single points on 3 structures in the DFT code, with a search for lower electronic states (82 atoms): 473 s on 16 vCPUs (Intel Xeon).", "RPBE single points on 3 structures in the DFT code, with a search for lower electronic states (82 atoms): 217 s on 16 vCPUs (AMD EPYC).", "HSE06-D3(BJ) single points on 3 structures in the DFT code, with a search for lower electronic states (82 atoms): 1,281 s on 16 vCPUs (AMD EPYC).", "search for open lines to the bond with the learned potential PET-MAD and D3(BJ) (82 atoms): 484 s on 16 vCPUs (AMD EPYC).", "r²SCAN+rVV10 search for a direct attack in the DFT code, with the learned potential PET-MAD choosing the steps (82 atoms): 567 s on 16 vCPUs (Intel Xeon).", "search for an intact product with the learned potential PET-MAD and D3(BJ) (82 atoms): 328 s on 16 vCPUs (AMD EPYC)."]}